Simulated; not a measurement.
{"formula": "C10H20N2NiS4", "space_group": "P2_1/c", "property": "spin–orbit splittings at the band edges", "method": {"name": "r²SCAN with spin–orbit coupling", "program": "dft", "known_error": "In our tests on 11 semiconductors with no atom heavier than tellurium, r²SCAN's split-off energies were typically 5% under the measured ones (in Carrier and Wei, arXiv:cond-mat/0403409), while its gaps are usually too narrow, and its spin splittings have had only one test against measurement (Sakano et al., arXiv:1205.3005)."}, "notes": ["The bands, and so the gap, were made self-consistent with spin–orbit coupling, with no atom moved.", "The crystal has an inversion, which with time reversal keeps every level twofold, so no band's spins are split.", "Coordinates of k are in the reciprocal axes of the conventional cell."], "caution": "The crystal's structure or ground state is in some doubt; see the notes after the results.", "structure": {"cell": {"a": 5.886, "b": 11.323, "c": 11.421, "beta": 96.19}, "sites": [["N", "4e", 0.2482, 0.2457, 0.2304], ["H", "4e", 0.0658, 0.6731, 0.754], ["H", "4e", 0.0675, 0.5305, 0.1947], ["H", "4e", 0.0941, 0.0719, 0.5791], ["H", "4e", 0.1643, 0.1228, 0.8447], ["H", "4e", 0.3384, 0.0287, 0.6744], ["H", "4e", 0.3133, 0.214, 0.4675], ["H", "4e", 0.3488, 0.0767, 0.397], ["H", "4e", 0.4116, 0.6504, 0.0285], ["H", "4e", 0.421, 0.6779, 0.2476], ["H", "4e", 0.4593, 0.6856, 0.6774], ["Ni", "2a", 0, 0, 0], ["C", "4e", 0.1147, 0.1489, 0.7533], ["C", "4e", 0.1563, 0.0488, 0.6697], ["C", "4e", 0.1698, 0.1668, 0.1511], ["C", "4e", 0.4263, 0.1631, 0.417], ["C", "4e", 0.4653, 0.2273, 0.3039], ["S", "4e", 0.0941, 0.671, 0.4294], ["S", "4e", 0.3136, 0.0428, 0.1131]], "relaxed_in": "r²SCAN+rVV10", "starting_structure": "a measured one from the Crystallography Open Database"}, "values": {"r²SCAN_gap_without_the_coupling_eV": 1.82, "r²SCAN_gap_with_the_coupling_eV": 1.8, "valence_top_at": "zone-boundary point k = (0.5, 0, 0)", "conduction_bottom_at": "Γ", "valence_spin_splitting_meV": 0, "valence_spin_splitting_coefficient_α_eV_Å": 0, "conduction_spin_splitting_meV": 0, "conduction_spin_splitting_coefficient_α_eV_Å": 0}, "ground_state": {"method": "r²SCAN+rVV10", "program": "dft", "energy_above_hull_meV_per_atom": 110, "magnetic_order": "none"}, "notes_on_the_results": {"notes": ["Without the coupling, neither edge is a threefold level that lies clear of the other bands, so no split-off energy is given.", "The remaining notes are on the crystal's structure and ground state.", "Its volume ends 8% smaller than in the measured structure from which it began. The calculation leaves out thermal and zero-point expansion.", "In our tests on crystals of molecules, so narrow a gap in r²SCAN+rVV10 was typically 40 to 50% narrower than HSE06's."]}, "run_times": {"this_property": ["r²SCAN single point, 2 runs (74 atoms): 10 s (12 k-points) and 40 s (60 k-points) on 16 vCPUs.", "r²SCAN single point with band energies, 3 runs (74 atoms, 12 k-points): from 12 s (bands at 17 k-points) to 34 s (bands at 63 k-points) on 16 vCPUs (AMD EPYC), summing to 60 s.", "r²SCAN+SOC single point with band energies (74 atoms, 12 k-points, with a search for the band edges over many further k-points): 32 s on 16 vCPUs (AMD EPYC).", "Together these used 38 vCPU-minutes."]}}